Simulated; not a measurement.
{"formula": "AuInSe2", "space_group": "P-1", "property": "refractive index and optical absorption", "method": {"name": "r²SCAN+rVV10 by independent particles, moved to HSE06's gap, without excitons, local fields, phonons or spin–orbit coupling", "program": "dft", "known_error": "In our tests on 54 crystals with direct gaps over 1.2 eV, it missed the refractive index measured below the gap by 3% on average, while Abbe numbers were about a quarter too high, and absorption near the edge was often only half the measured."}, "notes": ["Local fields would lower the index and the absorption most for light polarised perpendicular to its layers. In our tests on four layered semiconductors, that index less the one within the layers was 0.2 to 0.6 too high, so a large birefringence may be half the real one, and a small one many times too small or of the wrong sign. If p, d or f levels of Au form a band edge, spin–orbit coupling mixes them, which can brighten a weak or forbidden transition, though not one that parity forbids, and can shrink the spread between polarisations.", "The onsets share the error of HSE06's gap. In our tests on 150 semiconductors to which it gave 1 to 4 eV, HSE06 missed the measured gap by 0.3 eV on average, and was up to about 1 eV too narrow in ionic ones.", "Coordinates of k are in the reciprocal axes of the conventional cell.", "The remaining notes are on the crystal's structure and ground state.", "The gap in r²SCAN+rVV10 is typically 20 to 30% too narrow, by our tests."], "caution": "Some of these results are doubtful; see the notes after them.", "structure": {"cell": {"a": 4.216, "b": 6.688, "c": 7.725, "alpha": 87.94, "beta": 100.09, "gamma": 87.39}, "sites": [["Au", "2i", 0.2294, 0.0428, 0.2433], ["In", "2i", 0.5328, 0.6586, 0.1938], ["Se", "2i", -0.0836, 0.2671, 0.6146], ["Se", "2i", 0.3823, 0.7355, 0.8528]], "relaxed_in": "r²SCAN+rVV10", "starting_structure": "a calculated one from the Alexandria database"}, "values": {"refractive_index_at_long_wavelengths": 2.87, "electronic_permittivity": 8.23, "refractive_index_at_589_nm": 3.29, "refractive_index_at_589_nm_by_polarisation": {"at 42° from c": 3.1, "at 20° from a": 3.3, "at 32° from b": 3.47}, "birefringence_at_long_wavelengths": 0.297, "birefringence_at_589_nm": 0.374, "abbe_number": null, "onset_of_direct_absorption_at_1_per_μm_eV": 1.75, "onset_above_band_gap_eV": 0.17, "onset_of_direct_absorption_at_10_per_μm_eV": 2.49, "direct_absorption_at_589_nm_per_μm": 3.4, "efficiency_of_an_ideal_solar_cell_0.5_μm_thick_by_direct_absorption_percent": 24.1}, "ground_state": {"method": "r²SCAN+rVV10", "program": "dft", "energy_above_hull_meV_per_atom": 62, "magnetic_order": "none"}, "notes_on_the_results": {"notes": ["Every transition is moved up by 0.42 eV, which makes the least direct gap 1.69 eV, as in HSE06. The band gap in HSE06 is 1.58 eV, and without phonons nothing is absorbed between the two.", "The transition across r²SCAN+rVV10's least direct gap, at a point near k = (−0.05, 0.11, 0.09), is weak: its Kane energy 2|p|²/m is 0.84 eV, as a mean over polarisations. The first transition at that point whose mean Kane energy is 1 eV or more lies 0.70 eV higher.", "Some polarisation reaches 1 per μm at 1.70 eV, and at 2.24 eV all of them do, a spread of 0.54 eV. The first polarisation lies at 35° from b and the last at 42° from b, 75° apart.", "Up to 9 eV, the mean ε₂, smoothed by 0.1 eV, has a peak of 11 at 4.3 eV.", "Light of 589 nm lies above the direct gap, so the index there is the real part of a complex one, which we haven't tested and which can change fast with the wavelength. The mean index rises by 0.2369 from 656 to 486 nm, for an Abbe number of 9.7, which doesn't count, since the crystal absorbs at or near those wavelengths.", "Sunlight (AM1.5G) offers 26.3 mA/cm² above the band gap of 1.58 eV, of which a film 500 nm thick on a mirror, with no reflection at its front, absorbs 20.6 by direct transitions. With only the radiative loss of a perfect absorber with that gap, a film's efficiency would be 24.1%.", "The remaining notes are on the crystal's structure and ground state.", "The crystal's relaxation moved far from the starting structure.", "Another structure of this formula, one from OQMD in space group I-42m, lies 46 meV per atom below the crystal."]}, "run_times": {"this_property": ["HSE06 single point with band energies (8 atoms, 72 k-points, bands at 5 k-points): 51 s on 16 vCPUs (Intel Xeon).", "r²SCAN+rVV10 single point with independent-particle optics (8 atoms, 84 k-points, 103 bands, k·p interpolation between the k-points): 65 s on 4 vCPUs (Intel Xeon).", "r²SCAN+rVV10 single point with independent-particle optics (8 atoms, 84 k-points, 1 k-point for the optics, 13 empty bands): 36 s on 4 vCPUs (Intel Xeon).", "Together these used 20 vCPU-minutes."]}}